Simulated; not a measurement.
{"formula": "Ti5VSb2", "space_group": "P-4m2", "property": "magnetocrystalline anisotropy and orbital moments", "method": {"name": "r²SCAN with spin–orbit coupling, in the projected form, by second variation, summed by tetrahedra", "program": "dft", "known_error": "On 20 ferromagnetic metals in our tests, given their measured structures and orders, it had the measured easy direction for 16 and the anisotropy constant within a factor of two for 10, but another order can reverse its sign. r²SCAN has no unique form for spins that can tilt. On 60 random magnets with small cells, in the DFT code but with smearing, older PAW data and coarser k-meshes, the spin–orbit part in its multicollinear form, which we trust less, differed from the projected form's by a median of 21%, and had the other sign for 6. In the projected form, second variation came within 10% of self-consistent runs for 56 of the 58 of those that had both."}, "notes": ["In the calculated order, spins are opposed in all of the V–V pairs at 5.15 Å and in none at 5.22 Å. The real crystal's pattern can be another.", "The anisotropy is for 0 K, and includes the dipolar energy. We haven't tested the orbital moments against measurements.", "An element's sites are numbered as they come in the structure.", "The remaining notes are on the crystal's structure and ground state.", "r²SCAN can give a metal moments that are too large, or that the real one lacks, and can choose the wrong order."], "values": {"anisotropy_constant_MJ_per_m3": -0.14, "anisotropy_energy_meV_per_magnetic_atom": -0.12, "easy_plane_at_right_angles_to": "c", "direction_is_clear_of_the_k_point_error": true, "orbital_moments_μB": {"spins along c": {"Ti1": -0.01, "V": -0.016}, "spins along a": {"Ti1": -0.012, "V": -0.022}}}, "structure": {"cell": {"a": 5.15, "c": 5.22}, "sites": [["Ti", "1a", 0, 0, 0], ["Ti", "4k", 0.248, 0.5, 0.2492], ["V", "1d", 0, 0, 0.5], ["Sb", "2g", 0, 0.5, 0.7495]], "relaxed_in": "r²SCAN", "starting_structure": "a calculated one from the Open Quantum Materials Database"}, "ground_state": {"method": "r²SCAN", "program": "dft", "energy_above_hull_meV_per_atom": 26, "magnetic_order": "antiferromagnetic"}, "notes_on_the_results": {"notes": ["Spin–orbit coupling is added to the collinear state by second variation. In r²SCAN the spin moments within atomic spheres are Ti1 ±0.73, V ±1.70 μB. The magnetic atoms are taken to be those of V.", "The spins lie in the plane at right angles to c. Along c they cost 0.120 meV per magnetic atom more, so K = −0.139 MJ/m³, to within about 0.003 from the k-points and how they are summed.", "In meV per magnetic atom, the energy along a less that along c is made of −0.088 from spin–orbit coupling in second variation with smearing, −0.005 from removing the smearing and −0.026 from the dipolar fields between the atoms (without a sample's shape). Half the change in each element's spin–orbit energy is Ti −0.026, V −0.024, Sb −0.038. That splits what two elements cause together equally between them, and would add up to the first part if second order were exact.", "Orbital moments are means over a site's atoms, projected on orthogonalised (Löwdin) atomic orbitals, in second variation, and positive where parallel to the atom's spin.", "The dipolar part is summed over the spin density of the run without spin–orbit coupling. It leaves out each atom's field on itself, taking an atom to be all the points that lie nearest to it. With touching spheres as the atoms, it would be −0.032 meV per magnetic atom, in place of −0.026.", "In its projected form, r²SCAN sees the spin density only along the direction that is being tested, so a tilt of the spins away from that direction has no exchange field.", "The finest k-mesh has 1,400 points. The directions' energies are summed on it by tetrahedra, which have no smearing but converge more slowly with the k-mesh. The density, the spin and orbital moments and the elements' shares have a Gaussian smearing of 0.1 eV. The PAW data and the cutoff, of 429 eV, are the defaults of the DFT code."]}, "run_times": {"this_property": ["r²SCAN single point (16 atoms, 175 k-points, spin-polarised): 31 s on 4 vCPUs (AMD EPYC).", "NumPy and SciPy, dipolar sum over the spin density: 6 s on 4 vCPUs (AMD EPYC).", "r²SCAN single point with force-theorem magnetic anisotropy, continued from the converged state (16 atoms, 175 k-points, 1,400-point k-mesh for the non-self-consistent bands, spin-polarised): 5.8 min on 4 vCPUs (AMD EPYC).", "Together these used 26 vCPU-minutes."]}}